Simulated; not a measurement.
{"formula": "Sc3Hf2Si4", "space_group": "P4_12_12", "property": "electric field gradients and quadrupole couplings", "method": {"name": "r²SCAN", "program": "dft", "known_error": "In our tests on 74 crystals, 83 quadrupole couplings of various elements lay typically 10% from the measured ones, and within 25% four times in five, though small ones can be far off."}, "notes": ["The gradients are for atoms at rest. Vzz is the tensor's principal value of largest size. A coupling is the size of eQVzz/h, for the isotope's tabulated quadrupole moment Q (Stone, IAEA, INDC(NDS)-0833, 2021). A site's number counts its element's sites in the structure's order.", "Spin–orbit coupling is left out, which can move the gradients at and beside Hf. In our tests it moved some heavy elements' by next to nothing, and Bi's in Bi₂Se₃ by over half."], "caution": "Some of these results are doubtful; see the notes after them.", "values": {"sites": {"Sc1": {"Vzz_1e21_V_per_m2": 2.11, "asymmetry": 0.17, "Vzz_axis": "at 85° to its shortest bond (to Si)", "isotope": "45Sc", "quadrupole_coupling_size_MHz": 11.2, "highest_NQR_line_MHz": 2.39}, "Sc2": {"Vzz_1e21_V_per_m2": -1.15, "asymmetry": 0.85, "Vzz_axis": "at 23° to its shortest bond (to Si)", "isotope": "45Sc", "quadrupole_coupling_size_MHz": 6.1, "highest_NQR_line_MHz": 1.21}, "Hf": {"Vzz_1e21_V_per_m2": 6.02, "asymmetry": 0.63, "isotope": "177Hf", "quadrupole_coupling_size_MHz": 490, "highest_NQR_line_MHz": 101}, "Si1": {"Vzz_1e21_V_per_m2": 3.12, "asymmetry": 0.83}, "Si2": {"Vzz_1e21_V_per_m2": -3.52, "asymmetry": 0.25}}}, "structure": {"cell": {"a": 7.162, "c": 12.948}, "sites": [["Sc", "4a", 0.1776, 0.1776, 0], ["Sc", "8b", 0.0052, 0.6506, 0.7151], ["Hf", "8b", -0.0012, 0.8578, 0.1232], ["Si", "8b", 0.0529, 0.2988, 0.8129], ["Si", "8b", 0.1476, 0.7926, 0.927]], "relaxed_in": "r²SCAN", "starting_structure": "a calculated one from the Materials Project"}, "ground_state": {"method": "r²SCAN", "program": "dft", "energy_above_hull_meV_per_atom": 26, "magnetic_order": "none"}, "notes_on_the_results": {"notes": ["At Hf, Si1 and Si2, a coarser mesh of k-points may change the gradient by up to a quarter, or by 0.04 × 10²¹ V/m² where it is small.", "Where the asymmetry is near 1, Vzz's sign and axis say little."]}, "run_times": {"this_property": ["r²SCAN single point with electric field gradients, 2 runs (36 atoms): 37 s (96 k-points) and 51 s (150 k-points) on 16 vCPUs (AMD EPYC)."]}}